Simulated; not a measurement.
{"formula": "MgGa2VO6", "space_group": "P1", "property": "band gap", "method": {"name": "HSE06, without phonons or spin–orbit coupling", "program": "dft", "known_error": "In our tests on seven magnetic oxides of Ti or V, HSE06's gap was 0.9 to 2.2 eV wider than the measured one."}, "notes": ["The least direct gap is taken within one spin.", "HSE06's band edges were sought on its k-mesh, at points where the ground state's bands lie at or near their edges, and where its own levels pointed to a narrower gap. So a place that symmetry doesn't fix is usually taken from those bands, and is only rough.", "Excitations within a partly filled d shell can absorb light far below this gap.", "Coordinates of k are in the reciprocal axes of the conventional cell.", "The remaining notes are on the crystal's structure and ground state.", "r²SCAN+U can choose the wrong magnetic order, or give one to a crystal that really has none.", "A U can give moments to a compound with one d electron that really has none, as it does the metal SrVO₃, and VO₂, whose ions really pair."], "caution": "The crystal's structure or ground state is in some doubt; see the notes after the results.", "structure": {"cell": {"a": 4.941, "b": 5.034, "c": 5.33, "alpha": 62.17, "beta": 89.59, "gamma": 60.98}, "sites": [["Mg", "1a", 0, 0, 0], ["Ga", "1a", 0.2962, 0.4176, 0.8699], ["Ga", "1a", 0.7804, 0.4417, 0.359], ["V", "1a", 0.496, 0.0052, 0.4866], ["O", "1a", 0.1, 0.4988, 0.1861], ["O", "1a", 0.2354, 0.8952, 0.6829], ["O", "1a", 0.4109, 0.912, 0.1849], ["O", "1a", 0.5957, 0.2131, 0.6777], ["O", "1a", 0.6891, 0.2236, 0.1905], ["O", "1a", 0.8955, 0.5395, 0.6672]], "relaxed_in": "r²SCAN+U (U = 1 eV on V)", "starting_structure": "a calculated one from the Alexandria database"}, "values": {"band_gap_eV": 2.97, "gap_type": "indirect", "valence_top_at": "near k = (0.02, 0.23, −0.27)", "conduction_bottom_at": "zone-boundary point k = (0.5, 0.5, 0)", "least_direct_gap_eV": 3.02, "least_direct_gap_at": "near k = (0.56, 0.33, 0.2)", "sizes_of_the_largest_moments_within_atomic_spheres_μB": {"V": 0.77}}, "ground_state": {"method": "r²SCAN+U", "program": "dft", "energy_above_hull_meV_per_atom": 63, "band_gap_eV": 1.32, "magnetic_order": "ferromagnetic", "kind_of_order_is_decided_in_this_method": false}, "notes_on_the_results": {"notes": ["Both edges belong to the majority spin.", "The remaining notes are on the crystal's structure and ground state.", "The magnetic order is undecided, since the lowest states are too close to rank with confidence.", "The gap depends on the order: in r²SCAN+U and on the same k-points, another state, with opposed spins and no net moment, has a gap that is 0.12 eV wider."]}, "run_times": {"this_property": ["HSE06 single point with band energies (10 atoms, 80 k-points, bands at 7 k-points, spin-polarised): 43 s on 16 vCPUs (AMD EPYC)."]}}